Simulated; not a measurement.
{"formula": "Cr3Zn2N", "space_group": "P4_132", "property": "magnetic ground state among collinear orders", "method": {"name": "r²SCAN", "program": "dft", "known_error": "On metals of V to Ni other than oxides and halides in our tests, it told rightly whether a magnet has a net moment or is an antiferromagnet in 82 of 96, made strong magnets' net moments 14% too large on average, and gave moments to 13 of 22 that have no magnetic order. Its competing phases and elements may have used any of our builds. Put on one zero, their energies agreed within 0.13 meV per atom in nine of ten, but about one magnetic run in fifty ended in another state."}, "notes": ["The moments are spins alone, and a site's is that within a sphere whose radius is about 0.4 of its atom's shortest bond.", "The polarisation is averaged over about 0.1 eV.", "Moments that are too large can reverse the polarisation's sign, as they do in iron.", "In our tests r²SCAN made most magnetic metals' net moments too large, a few by over half. A weak moment can be several times too large, and even a large one may not be real.", "r²SCAN puts the magnetic metals Cr, Fe and Co too low in energy beside many of their compounds, so this crystal's energy above the hull may be too high."], "caution": "Some of these results are doubtful; see the notes after them.", "values": {"magnetic_order": "ferrimagnetic", "kind_of_order_is_decided_in_this_method": false, "net_moment_μB_per_formula_unit": 2.99, "magnetisation_T": 0.48, "site_moments_μB": {"Cr": [2.47, -2.45], "N": -0.07}, "spin_polarisation_at_fermi_level_percent": 40, "list_of_orders": [{"order": "the ground state's order (spins opposed in 2/3 of the Cr–Cr pairs at 2.66 Å, 2/3 at 2.83 Å, none at 3.39 Å, 2/3 at 4.04 Å and none at 4.63 Å)", "energy_meV_per_magnetic_atom": -341}, {"order": "spins opposed in 2/3 of the Cr–Cr pairs at 2.66 Å, 2/3 at 2.83 Å, half at 3.39 Å, 1/3 at 4.04 Å and 1/3 at 4.63 Å", "energy_meV_per_magnetic_atom": -330}, {"order": "spins opposed in 2/3 of the Cr–Cr pairs at 2.66 Å, 2/3 at 2.83 Å, half at 3.39 Å, 1/3 at 4.04 Å and half at 4.63 Å", "energy_meV_per_magnetic_atom": -292}, {"order": "spins opposed in 1/3 of the Cr–Cr pairs at 2.66 Å, 2/3 at 2.83 Å, 1/3 at 3.39 Å, all at 4.04 Å and half at 4.63 Å", "energy_meV_per_magnetic_atom": -263}, {"order": "parallel spins", "energy_meV_per_magnetic_atom": 0}]}, "structure": {"cell": {"a": 6.611}, "sites": [["Cr", "12d", 0.125, 0.2108, 0.4608], ["Zn", "8c", 0.0724, 0.0724, 0.0724], ["N", "4a", 0.375, 0.375, 0.375]], "relaxed_in": "r²SCAN", "starting_structure": "a guess, made by putting other elements into another crystal's structure, and relaxing or resizing it with learned potentials"}, "ground_state": {"method": "r²SCAN", "program": "dft", "energy_above_hull_meV_per_atom": 75}, "notes_on_the_results": {"notes": ["By their coarse meshes of k-points, the list's energies can be several meV off.", "The magnetic order is undecided, since the lowest states are too close to rank with confidence. One of them has opposed spins and no net moment, and the values are for another. Spins are opposed in 2/3 of the Cr–Cr pairs at 2.66 Å and in 2/3 at 2.83 Å. The pairs that N bridges at over 140° are Cr–N–Cr at 4.04 Å (158°), 2/3 opposed.", "This is the lowest state found from 47 collinear starts. The list's distances and energies, per Cr, are from rougher runs with fewer k-points, on one structure close to the final one. With the two compared states relaxed and with the full k-points, this state lies 360 meV per Cr below parallel spins. The list leaves out further states, from −241 up.", "By our own fit to the orders' energies, the couplings compete. So a non-collinear order, which this search leaves out, is likely to be lower.", "In its magnetic order, a distortion strains the crystal by up to 0.5% and shifts atoms by up to 0.07 Å, which is averaged out in the structure that is given. Before that averaging, 1/3 of Cr has 2 N at 2.08 Å and 2/3 has 2 N at 2.02 and 2.07 Å."]}}